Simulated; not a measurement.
{"formula": "CaIrSi", "space_group": "P4/nmm", "property": "relaxed structure and formation energy", "method": {"name": "r²SCAN", "program": "our DFT code", "known_error": "On alloys and other crystals with few anions or none in our tests, it missed measured formation enthalpies by 0.05 eV per atom and volumes by 1.5% on average. Its competing phases and elements may have used any of our builds. Put on one zero, their energies agreed within 0.13 meV per atom in nine of ten, but about one magnetic run in fifty ended in another state."}, "notes": ["A learned potential took the relaxation's first steps, and DFT finished it. No distortion of lower symmetry was looked for, except any that an order of spins or orbitals brings, so the crystal may be unstable against one.", "The values with spin–orbit coupling rest on a further run, with no atom moved. All the others leave it out. In our tests on six compounds, our DFT code and VASP differed by 0.01 eV per atom on average in the coupling's effect on the formation energy.", "The hull is built from a list of measured and predicted phases of these elements, in the same method. Most of those were relaxed by a learned potential and then loosely by DFT, which in a few left the potential's cell as it was.", "In our tests the cohesive energies of 22 transition metals missed by 0.4 eV per atom on average, and a compound carries its elements' errors in proportion.", "The states at the Fermi level are averaged over about 0.1 eV.", "The formation energy is relative to fcc Ca, fcc Ir and diamond Si.", "Our list of phases has no other structure of this formula, so none was compared."], "structure": {"origin_choice": 2, "cell": {"a": 4.11, "c": 6.986}, "sites": [["Ca", "2c", 0.25, 0.25, 0.3305], ["Ir", "2a", 0.75, 0.25, 0], ["Si", "2c", 0.25, 0.25, 0.8161]], "relaxed_in": "r²SCAN", "before_relaxation": {"source": "a calculated one from the Alexandria database", "space_group": "P4/nmm", "origin_choice": 2, "cell": {"a": 4.127, "c": 7.014}, "sites": [["Ca", "2c", 0.25, 0.25, 0.3328], ["Ir", "2a", 0.75, 0.25, 0], ["Si", "2c", 0.25, 0.25, 0.8139]]}}, "values": {"formation_energy_eV_per_atom": -0.876, "energy_above_hull_meV_per_atom": 34, "cohesive_energy_eV_per_atom": 5.5, "band_gap_eV": 0.0, "states_at_fermi_level_per_eV_per_atom": 0.47, "unenhanced_sommerfeld_coefficient_mJ_per_K2_per_mol_of_atoms": 1.11, "density_g_per_cm3": 7.33, "volume_Å3_per_atom": 19.67, "magnetic_order": "none", "formation_energy_with_spin_orbit_eV_per_atom": -0.857, "band_gap_with_spin_orbit_eV": 0.0, "states_at_fermi_level_with_spin_orbit_per_eV_per_atom": 0.49, "dimensions_of_bonding": 3, "is_polar": false, "nearest_neighbours_Å": {"Ir–Si": 2.42, "Ca–Si": 3.08}, "neighbours": {"Ca": "6 Si (4 at 3.08, 1 at 3.39 and 1 at 3.59 Å), 4 Ir at 3.09 Å and 4 Ca at 3.75 Å", "Ir": "4 Si at 2.42 Å, 4 Ir at 2.91 Å and 4 Ca at 3.09 Å", "Si": "4 Ir at 2.42 Å and 5 Ca (4 at 3.08 and 1 at 3.39 Å) [1 more Ca at 3.59 Å]"}, "shortest_distances_of_other_pairs_Å": {"Si–Si": 3.88}, "lowest_mixture_of_other_formulas": [{"formula": "Ca3Ir4Si4", "space_group": "I-43m", "share_of_atoms": 0.611, "formation_energy_eV_per_atom": -0.969, "structure_is_from": "the Materials Project"}, {"formula": "Ca3Ir2Si2", "space_group": "Pbcm", "share_of_atoms": 0.389, "formation_energy_eV_per_atom": -0.819, "structure_is_from": "Alexandria"}], "energy_above_that_mixture_meV_per_atom": 34}, "notes_on_the_results": {"notes": ["The relaxed crystal is itself among the listed phases, one built by analogy with a form of CaCoSi.", "No lower state came from starting with parallel or opposed spins."]}, "run_times": {"relaxation_and_ground_state": ["The learned potential PET-MAD, first guess at the structure, which DFT may not use (6 atoms): 14 s on 4 vCPUs (AMD EPYC).", "Our DFT code, r²SCAN single point, 11 runs: from 4 s (6 atoms, 288 k-points, light settings) to 22 s (12 atoms, 147 k-points, spin-polarised, light settings) on 4 vCPUs (AMD EPYC), summing to 2.1 min.", "Our DFT code, r²SCAN single point (12 atoms, 144 k-points, spin-polarised, light settings): 13 s on 16 vCPUs (AMD EPYC).", "Our DFT code, r²SCAN relaxation (6 atoms, 300 k-points, 6 steps): 11 s on 4 vCPUs (AMD EPYC).", "Our DFT code, r²SCAN single point with band energies (6 atoms, 384 k-points, bands at 175 k-points): 10 s on 4 vCPUs (AMD EPYC).", "Our DFT code, r²SCAN single point with density of states (6 atoms, 245 k-points, 1,960-point k-mesh for the density of states): 9 s on 4 vCPUs (AMD EPYC).", "Our DFT code, r²SCAN+SOC single point with density of states (6 atoms, 245 k-points, 1,960-point k-mesh for the density of states): 18 s on 16 vCPUs (AMD EPYC).", "Together these used 20 vCPU-minutes."]}}